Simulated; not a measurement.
{"formula": "TlSr2YCu2O7", "space_group": "P4/mmm", "property": "refractive index and optical absorption", "method": {"name": "r²SCAN by independent particles, moved to HSE06's gap, without excitons, local fields, phonons or spin–orbit coupling", "program": "dft", "known_error": "We have no test on magnets, and in our tests on 54 other crystals with direct gaps over 1.2 eV, it missed the refractive index measured below the gap by 3% on average."}, "notes": ["The onsets share the error of HSE06's gap. In our tests on nine magnetic oxides of copper, HSE06's gap was always wider than the measured one, by 1.4 eV on average.", "The remaining notes are on the crystal's structure and ground state.", "r²SCAN can choose the wrong magnetic order, or give one to a crystal that really has none."], "caution": "Some of these results are doubtful; see the notes after them.", "structure": {"cell": {"a": 3.79, "c": 11.993}, "sites": [["Tl", "1a", 0, 0, 0], ["Sr", "2h", 0.5, 0.5, 0.2075], ["Y", "1d", 0.5, 0.5, 0.5], ["Cu", "2g", 0, 0, 0.3639], ["O", "1c", 0.5, 0.5, 0], ["O", "2g", 0, 0, 0.1735], ["O", "4i", 0, 0.5, 0.3792]], "relaxed_in": "r²SCAN", "starting_structure": "a calculated one from the Materials Project"}, "values": {"refractive_index_at_long_wavelengths": 2.34, "electronic_permittivity": 5.47, "refractive_index_at_589_nm": 2.54, "refractive_index_at_589_nm_by_polarisation": {"across c": 2.61, "along c": 2.39}, "birefringence_at_long_wavelengths": 0.103, "birefringence_at_589_nm": 0.223, "abbe_number": null, "onset_of_direct_absorption_at_1_per_μm_eV": 3.02, "onset_above_band_gap_eV": 0.84, "onset_of_direct_absorption_at_10_per_μm_eV": 3.21, "direct_absorption_at_589_nm_per_μm": 0, "efficiency_of_an_ideal_solar_cell_0.5_μm_thick_by_direct_absorption_percent": 3.0}, "ground_state": {"method": "r²SCAN", "program": "dft", "energy_above_hull_meV_per_atom": 0, "magnetic_order": "antiferromagnetic"}, "notes_on_the_results": {"notes": ["Every transition is moved up by 1.95 eV, which makes the least direct gap 3.00 eV, as in HSE06. The band gap in HSE06 is 2.18 eV, and without phonons nothing is absorbed between the two.", "The transition across r²SCAN's least direct gap is weak: its Kane energy 2|p|²/m is 0.02 eV, as a mean over polarisations (0.00 across c and 0.05 along c). Several states lie at each end, and the Kane energy is summed over those at one end. No transition at that point up to 3.0 eV higher has a mean Kane energy of 1 eV.", "The polarisations' onsets lie close together: their spread, from where one reaches 1 per μm to where all do, is 0.01 eV.", "Up to 10 eV, the mean ε₂, smoothed, has peaks of 11 at 3.3 eV and 5.3 at 4.7 eV.", "The mean index rises by 0.2205 from 656 to 486 nm, for an Abbe number of 7.0, which doesn't count, since with phonons the crystal would absorb some of that light across its indirect gap.", "Sunlight (AM1.5G) offers 11.0 mA/cm² above the band gap of 2.18 eV, of which a film 500 nm thick on a mirror, with no reflection at its front, absorbs 1.8 by direct transitions. With only the radiative loss of a perfect absorber with that gap, a film's efficiency would be 3.0%. With so indirect a gap a real film also absorbs with a phonon's help, as silicon does, and could be far more efficient. That is as uncertain as the absorption near the edge.", "The shift exceeds the gap that it corrects, so the strength of the absorption near the edge is uncertain. Where that absorption is strong, the index is uncertain too, even at long wavelengths. In a magnet one shift for all transitions is crude, and those within an ion's own shell, which colour many such crystals, are missing. If p, d or f levels of Tl form a band edge, spin–orbit coupling mixes them, which can brighten a weak or forbidden transition, though not one that parity forbids.", "The remaining notes are on the crystal's structure and ground state.", "Without a U, the gap in r²SCAN of a compound with moments on an open d shell can be several times too narrow."]}, "run_times": {"this_property": ["HSE06 single point with band energies (26 atoms, 18 k-points, bands at 4 k-points, spin-polarised): 53 s on 16 vCPUs (AMD EPYC).", "r²SCAN single point with independent-particle optics, 2 runs (26 atoms, 128 k-points, spin-polarised): 27 s (1 k-point for the optics, 64 empty bands) and 11 min (106 empty bands) on 16 vCPUs (AMD EPYC).", "Together these used 3.4 vCPU-hours."]}}